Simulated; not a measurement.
{"formula": "ScTa2S4", "space_group": "Imm2", "property": "Bader charges", "method": {"name": "r²SCAN, with Bader's analysis of the density", "program": "our DFT code", "known_error": "In our tests on over 100 crystals, our DFT code's and VASP's mean charges of an element differed by 0.01 e in the median, and by about 0.3 e at most, in perchlorates, where our DFT code's match a calculation with all the electrons."}, "notes": ["Sites are numbered by element in the order of the structure's list, and are given only where an element's atoms differ by 0.05 e or more.", "A Bader charge is not an oxidation state: in a salt it's usually smaller, and in an alloy it also counts how the atoms share the space.", "Our own script averages the atoms' charges, and gives any maximum of the density on a bond between two like atoms of a non-metal or metalloid to those atoms.", "Electrons between the atoms, as in an electride, count as an atom's unless the density has a maximum there.", "The values leave out spin–orbit coupling."], "structure": {"cell": {"a": 3.312, "b": 13.475, "c": 5.761}, "sites": [["Sc", "2a", 0, 0, 0], ["Ta", "4d", 0, 0.2494, 0.0196], ["S", "4d", 0, 0.134, 0.6837], ["S", "4d", 0, 0.3699, 0.6884]], "relaxed_in": "r²SCAN", "starting_structure": "a calculated one, made by putting other elements into a structure from the Materials Project or the Crystallography Open Database and relaxing it with the learned potential PET-OMat"}, "values": {"mean_charges_e": {"Sc": 1.56, "Ta": 1.58, "S": -1.18}, "charges_of_unlike_sites_e": {"S1": -1.13, "S2": -1.23}, "mean_basin_volumes_Å3": {"Sc": 12.3, "Ta": 13.5, "S": 22.3}}, "ground_state": {"method": "r²SCAN", "program": "our DFT code", "energy_above_hull_meV_per_atom": 101, "magnetic_order": "none"}, "run_times": {"this_property": ["Our DFT code, r²SCAN single point with Bader charges (7 atoms, 768 k-points): 31 s on 4 vCPUs (AMD EPYC)."]}}